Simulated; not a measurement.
{"fragment": "SiN", "formula": "SiN", "face": "Ir(111)", "about": "Part of a survey of atoms and small clusters of C, B, Si and P, some with N or O, which a precursor or co-reactant might leave in the thermal atomic layer deposition of Ir on itself. The slab was cut from the crystal at rev-vdW-DF2's lattice (a = 3.859 Å), and is 11.1 Å thick, with its lowest 67% of atoms held. In rev-vdW-DF2's tests of this slab with Cl, CO and an adatom, a finer k-mesh than the energies' moved an energy of adsorption by up to 0.02 eV (1.0%), a wider cell (where the site was the same) by 0.05 eV (2.3%), and more held layers by 0.06 eV (2.9%), where the percentages are of those energies' mean size.", "method": "Plane-wave PAW DFT. rev-vdW-DF2 made the structures and vibrations, from starts that learned potentials proposed, and r²SCAN+rVV10, optB88-vdW and RPBE are single points on those structures. optB88-vdW is close kin to rev-vdW-DF2, so their agreement shows little, and RPBE has no dispersion, so it binds large fragments too weakly. A star marks what is adsorbed. Each fragment is alone in its cell on a clean face, where a film that grows is crowded and rough. Energies are electronic, with no zero-point energy unless they say so. The slab is Ir96, with its lowest 64 atoms held, in a cell of 1.03 nm² by 25 Å, with a dipole correction. Its k-mesh is 2×2 shifted for structures and 3×3 shifted for energies, which are extrapolated from a Gaussian smearing of 0.2 eV. Each energy had a search for lower electronic states. rev-vdW-DF2's also tested for a magnet, and the other methods have spin only where it found one. Free molecules and solids were relaxed in rev-vdW-DF2 too, in cells and meshes of their own, and each method has one cutoff for them and the slab. Atoms count as bonded within 1.22 times the sum of their covalent radii plus 0.1 Å, and hollows of different stacking aren't told apart. Wavenumbers are with the slab held still, so by the reduced mass the stretch of a bond to one of its atoms is too low, by up to about half where that atom is much the lighter.", "search": "The learned potential PET-MAD relaxed 40 starts, which were made by docking it at random sites. It then tried 16 changes to the lowest. Another learned potential relaxed 48 more starts. DFT relaxed 2 of the proposed structures.", "known_errors": ["Against 9 binding energies of H, O and small molecules on Ru, Rh and Ir, derived from measurements, the mean absolute error was 0.33 eV (29% of the mean size) in rev-vdW-DF2, 0.49 (43%) in r²SCAN+rVV10, 0.33 (29%) in optB88-vdW and 0.29 (25%) in RPBE. In rev-vdW-DF2, all of them were too strong. RPBE's error is mostly that of NH₃ and two alkanes, which it binds too weakly or not at all. In rev-vdW-DF2, 7 differences between them of over 0.2 eV (0.61 on average) were 25% off, and 100% had the right sign. So rev-vdW-DF2 missed our pass mark (0.2 eV and 25%, with differences under 50% off and 85% right in sign). Trends between faces are barely tested. No measured case had a halogen, a precursor or a large ligand, or was on Mo or a compound.", "No measured case had B, Si, P, a bare cluster or a C–C scission, and the error in an energy of formation grows with each atom.", "A random 75 early fragments were searched again, about three times as hard and from another seed. In rev-vdW-DF2 that found a state over 0.1 eV lower (3% of a mean formation energy) in 6 of them, by at most 0.8 eV. The larger ones among them had had about 50 to 65 starts on PET-MAD, where later ones have 112."], "formation_energy_eV": {"reaction": "NH3(g) + SiH4(g) → SiN* + 3.5 H2(g)", "rev-vdW-DF2": -0.46, "r²SCAN+rVV10": -0.39, "optB88-vdW": -0.36, "RPBE": 0.32, "range": "0.78 eV, 204% of their mean size (0.10 eV without RPBE)", "signs": "differ, but only by RPBE's"}, "in_rev-vdW-DF2": {"bonded": "N to 3 Ir; Si to 3 Ir", "bonds_to_the_slab_Å": {"N1–Ir(s)": [2.0, 2.08, 2.08], "Si2–Ir(s)": [2.47, 2.56, 2.57]}, "own_bonds_Å": {"N1–Si2": 1.83}, "bader_charge_e": -0.12, "bader_charges_e": {"N1": -1.21, "Si2": 1.09}, "work_function_eV": {"clean": 5.75, "with_it": 5.54}, "d_band_centre_of_the_bonded_atoms_when_clean_eV": -2.13, "largest_move_of_a_slab_atom_Å": 0.13, "wavenumbers_cm-1": "86 199 264 340 447 618", "poses_and_their_eV_above_it_on_the_structures_mesh": [["N to 3 Ir; Si to 3 Ir", 0.0], ["N to 3 Ir; Si to 3 Ir", 0.08]], "structure_Å": "N1 0.00 0.00 1.33; Si2 0.02 1.70 2.02; Ir(s) 0.02 -1.57 0.10; Ir(s) -1.45 0.84 0.09; Ir(s) 1.46 0.82 0.09; Ir(s) 0.00 3.23 0.08"}, "run_times": ["a search for a fragment's poses with the learned potential PET-MAD (98 atoms): 225 s on 16 vCPUs (Intel Xeon).", "relaxations with a learned potential, and not DFT (98 atoms): 4 s on one shared H100.", "rev-vdW-DF2 relaxation of a slab, 3 runs (96 to 98 atoms): 58 to 133 s each on 16 vCPUs (AMD EPYC, Intel Xeon).", "rev-vdW-DF2 single point on a slab, with a search for lower electronic states, 3 runs (96 to 98 atoms): 31 to 970 s each on 16 vCPUs (AMD EPYC, Intel Xeon).", "r²SCAN+rVV10 single point on a slab, with a search for lower electronic states, 2 runs (96 to 98 atoms): 200 to 273 s each on 16 vCPUs (AMD EPYC).", "optB88-vdW single point on a slab, with a search for lower electronic states, 2 runs (96 to 98 atoms): 49 to 86 s each on 16 vCPUs (AMD EPYC).", "RPBE single point on a slab, with a search for lower electronic states, 2 runs (96 to 98 atoms): 59 to 94 s each on 16 vCPUs (AMD EPYC, Intel Xeon).", "rev-vdW-DF2 force constants of an adsorbate by finite differences in the DFT code (98 atoms): 281 s on 16 vCPUs (AMD EPYC)."]}